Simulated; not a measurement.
{"formula": "Ta4Ir5", "space_group": "I4/mmm", "property": "electric field gradients and quadrupole couplings", "method": {"name": "r²SCAN", "program": "dft", "known_error": "In our tests on 74 crystals, 83 quadrupole couplings of various elements lay typically 10% from the measured ones, and within 25% four times in five, though small ones can be far off."}, "notes": ["Spin–orbit coupling is left out, which can move the gradients at and beside Ta and Ir. In our tests it moved some heavy elements' by next to nothing, and Bi's in Bi₂Se₃ by over half."], "caution": "Some of these results are doubtful; see the notes after them.", "structure": {"cell": {"a": 8.499, "c": 3.929}, "sites": [["Ta", "8i", 0.3146, 0, 0], ["Ir", "2a", 0, 0, 0], ["Ir", "8h", 0.3351, 0.3351, 0]], "relaxed_in": "r²SCAN", "starting_structure": "a calculated one from the Alexandria database"}, "values": {"sites": null}, "ground_state": {"method": "r²SCAN", "program": "dft", "energy_above_hull_meV_per_atom": 34, "magnetic_order": "none"}, "notes_on_the_results": {"notes": ["The gradients are for atoms at rest. Vzz is the tensor's principal value of largest size, in 10²¹ V/m², and η its asymmetry. C_Q is the size of eQVzz/h, for ¹⁹¹Ir, which has spin 3/2 and Q = +816 mb (Stone, IAEA, INDC(NDS)-0833, 2021). A site's number counts its element's sites in the structure's order. None is given as a value, since a gradient at Ir didn't settle.", "The gradient at Ir1 didn't settle, since its Vzz of about −0.12 changes by 0.05 on a coarser mesh of k-points.", "At Ir2, Vzz = −1.26 at right angles to c and η = 0.47, so ¹⁹¹Ir has C_Q = 24.9 MHz and its NQR line at 12.9 MHz.", "By Löwdin's projections, Ir2's d orbitals hold 7.90 electrons, and dxy + dx²−y² − (dxz + dyz)/2 − dz² is −0.03, with z along the axis of Vzz. These counts move charge from anions to cations, so they compare only between sites with like neighbours, and to about 0.03 electron. A positive imbalance makes Vzz more positive, but uneven p orbitals, which aren't counted, often outweigh it.", "Vzz at other sites: Ta +2.25.", "At another element's site that isn't called unsure, a coarser mesh of k-points may change the gradient by up to a quarter, or by 0.04 × 10²¹ V/m² where it is small."]}, "run_times": {"this_property": ["r²SCAN single point with electric field gradients (9 atoms, 3,000 k-points, 800 eV cutoff): 87 s on 16 vCPUs (AMD EPYC).", "r²SCAN single point with electric field gradients (9 atoms, 1,296 k-points, 800 eV cutoff): 2.3 min on 4 vCPUs (AMD EPYC).", "r²SCAN single point (9 atoms, 648 k-points): 18 s on 4 vCPUs (AMD EPYC).", "Together these used 34 vCPU-minutes."]}}